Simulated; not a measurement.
{"formula": "Ca2MgSe3", "space_group": "Immm", "property": "phonon spectrum", "method": {"name": "harmonic phonons by finite displacements in r²SCAN", "program": "The DFT code for the forces and phonopy 4.13 for the interpolation, with our own scripts for the force constants and sums", "known_error": "In our tests of r²SCAN on insulators without moments, the highest optical frequency at Γ, without any longitudinal shift, was typically 1.3% from the measured one (91 crystals) and the entropy at 298 K 1.2% (62), with nine in ten within about 6 and 4%, but one soft polar mode was 30% too low."}, "notes": ["The force constants are from frozen waves at 12 distinct wavevectors, on a superlattice that is at least 14 Å across.", "The LO–TO splitting is from Born charges and ε∞ found by perturbation theory with r²SCAN.", "The optical frequencies at Γ are without the shift of the longitudinal modes.", "The sums over the modes are given whether or not the crystal survives to each temperature, and leave out anharmonicity and thermal expansion.", "An instability between the calculated wavevectors could be missed, as could a weak one to a uniform strain.", "The Debye temperature is that of a Debye spectrum with the same mean frequency, and can lie far from the usual one, which rests on the sound waves.", "The dispersion's lines are in the reciprocal axes of the conventional cell, and run from Γ up to the wave that doubles the primitive cell. A point with * is interpolated, which is least sure for the lowest branches, and can make a real mode imaginary. At ζ = 0 the longitudinal modes have their shift for that direction.", "Wavevectors q are in the reciprocal axes of the conventional cell.", "The remaining notes are on the crystal's structure and ground state.", "The gap in r²SCAN is typically 20 to 30% too narrow, by our tests."], "values": {"has_imaginary_modes": false, "highest_frequency_cm-1": 285, "optical_frequencies_at_gamma_cm-1": [58, 102, 113, 116, 118, 145, 148, 164, 169, 193, 193, 205, 213, 215, 225], "highest_longitudinal_frequency_at_gamma_cm-1": 285, "frequencies_at_zone_boundary_cm-1": {"q = (1/2, 0, 1/2)": [56, 85, 89, 93, 101, 105, 122, 130, 135, 147, 169, 175, 200, 206, 207, 208, 222, 233], "q = (0, 0, 1)": [58, 70, 74, 79, 84, 85, 91, 121, 126, 128, 164, 169, 193, 199, 204, 216, 255, 277], "q = (0, 1/2, 1/2)": [70, 78, 82, 91, 96, 114, 128, 139, 159, 160, 164, 171, 175, 186, 195, 240, 246, 279], "q = (1/2, 1/2, 0)": [75, 107, 118, 121, 122, 123, 139, 146, 150, 161, 163, 168, 180, 185, 208, 212, 223, 277]}, "dispersion_cm-1": {"(ζ, 0, 0)": {"ζ = 0": [0, 0, 0, 58, 102, 113, 117, 118, 145, 148, 169, 172, 193, 205, 213, 215, 225, 285], "ζ = 1/4*": [48, 66, 69, 97, 103, 108, 119, 119, 129, 139, 172, 186, 194, 205, 206, 210, 212, 279], "ζ = 1/2": [56, 87, 91, 96, 100, 102, 114, 138, 139, 151, 157, 179, 197, 206, 207, 208, 214, 244], "ζ = 3/4*": [60, 72, 75, 78, 81, 102, 123, 130, 141, 153, 173, 187, 195, 206, 211, 214, 217, 219], "ζ = 1": [58, 70, 74, 79, 84, 85, 91, 121, 126, 128, 164, 169, 193, 199, 204, 216, 255, 277]}, "(0, ζ, 0)": {"ζ = 0": [0, 0, 0, 102, 113, 116, 117, 129, 145, 148, 164, 169, 193, 193, 213, 215, 225, 275], "ζ = 1/4*": [38, 38, 70, 99, 112, 114, 128, 131, 140, 158, 165, 168, 188, 194, 201, 229, 252, 260], "ζ = 1/2": [66, 66, 84, 92, 107, 115, 123, 150, 153, 161, 167, 168, 171, 195, 196, 218, 259, 278], "ζ = 3/4*": [75, 80, 80, 83, 95, 97, 97, 134, 135, 153, 165, 169, 185, 194, 198, 201, 263, 284], "ζ = 1": [58, 70, 74, 79, 84, 85, 91, 121, 126, 128, 164, 169, 193, 199, 204, 216, 255, 277]}, "(0, 0, ζ)": {"ζ = 0": [0, 0, 0, 58, 102, 113, 116, 118, 148, 152, 164, 169, 193, 205, 213, 215, 225, 285], "ζ = 1/4*": [19, 22, 35, 58, 98, 107, 117, 122, 133, 157, 159, 172, 194, 205, 210, 215, 230, 285], "ζ = 1/2": [38, 44, 58, 69, 91, 98, 111, 114, 125, 154, 157, 174, 196, 203, 204, 215, 241, 282], "ζ = 3/4*": [55, 59, 64, 86, 86, 92, 99, 103, 128, 142, 160, 172, 196, 198, 204, 216, 251, 279], "ζ = 1": [58, 70, 74, 79, 84, 85, 91, 121, 126, 128, 164, 169, 193, 199, 204, 216, 255, 277]}}, "density_of_states": {"bin_width_cm-1": 20, "percent_of_modes": [0, 0, 2, 8, 10, 14, 12, 10, 11, 10, 12, 4, 4, 3, 0]}, "mean_frequency_cm-1": 152, "mean_frequency_by_element_cm-1": {"Ca": 182, "Mg": 164, "Se": 128}, "debye_temperature_of_the_mean_frequency_K": 292, "widest_gap_cm-1": 0, "zero_point_energy_meV_per_atom": 28.3, "vibrational_free_energy_meV_per_atom": {"50 K": 28, "100 K": 24, "200 K": 4, "298 K": -28, "600 K": -167, "1000 K": -411}, "vibrational_entropy_J_per_K_mol_atoms": {"50 K": 3.4, "100 K": 12.0, "200 K": 25.9, "298 K": 35.1, "600 K": 52.1, "1000 K": 64.7}, "isochoric_heat_capacity_J_per_K_mol_atoms": {"50 K": 7.8, "100 K": 16.9, "200 K": 22.4, "298 K": 23.7, "600 K": 24.6, "1000 K": 24.8}, "isochoric_specific_heat_at_298_K_J_per_g_K": 0.417, "mean_on_site_force_constant_N_per_m": {"Ca": 85, "Mg": 43, "Se": 86}, "rms_displacement_along_one_axis_at_298_K_Å": {"Ca": 0.096, "Mg": 0.138, "Se": 0.094}, "rms_displacement_along_one_axis_at_0_K_Å": {"Ca": 0.051, "Mg": 0.07, "Se": 0.044}, "rms_displacement_by_axis_at_298_K_Å": {"Ca": {"a": 0.095, "b": 0.095, "c": 0.097}, "Mg": {"a": 0.112, "b": 0.179, "c": 0.11}, "Se": {"a": 0.092, "b": 0.1, "c": 0.09}}}, "structure": {"cell": {"a": 4.074, "b": 5.842, "c": 12.25}, "sites": [["Ca", "4i", 0, 0, 0.3323], ["Mg", "2a", 0, 0, 0], ["Se", "2d", 0.5, 0, 0.5], ["Se", "4j", 0.5, 0, 0.1553]], "relaxed_in": "r²SCAN", "starting_structure": "a calculated one from the Alexandria database"}, "ground_state": {"method": "r²SCAN", "program": "dft", "energy_above_hull_meV_per_atom": 35, "magnetic_order": "none"}, "notes_on_the_results": {"notes": ["The zone's boundary is listed only where a wave doubles the cell. The softest mode there has 76% of its kinetic energy on Mg and 23% on Se, and moves the atoms mostly along b. Mg moves furthest.", "The spectrum has no gap wider than 6 cm⁻¹."]}, "run_times": {"this_property": ["r²SCAN single point, 32 runs: from 7 s (6 atoms, 128 k-points) to 34 s (12 atoms, 64 k-points) on 4 vCPUs (AMD EPYC), summing to 11 min.", "r²SCAN single point, 33 runs (24 atoms, 32 k-points): 11 to 23 s each on 16 vCPUs (AMD EPYC), summing to 9.8 min.", "r²SCAN DFPT permittivity and Born charges with their ground state (6 atoms, 64 k-points, further k-points of its own for the field's response): 23 s on 4 vCPUs (AMD EPYC).", "phonopy, phonon spectrum and thermal properties from given force constants (6 atoms): 4 s on 4 vCPUs (AMD EPYC).", "phonopy, phonon density of states from given force constants (6 atoms): 2 s on 4 vCPUs (AMD EPYC).", "phonopy, phonon dispersion from given force constants (6 atoms): 2 s on 4 vCPUs (AMD EPYC).", "Together these used 3.4 vCPU-hours."]}}